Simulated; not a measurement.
{"formula": "CaMg12", "space_group": "I4/mmm", "property": "orbital make-up of the electronic states", "method": {"name": "r²SCAN, with Löwdin's projections of the states", "program": "our DFT code", "known_error": "In our tests on 61 crystals, our DFT code and VASP agreed within 0.05 eV on a centre and 1 point on a share nine times in ten, but another choice of orbitals often changes a share by 10 to 60% of itself, and typically moves a centre by 0.1 eV, or by 0.3 for an early metal's d and 0.7 for a metal's p."}, "notes": ["Our DFT code projects the states on free atoms' orbitals, made orthogonal by Löwdin's method, and our own script averages over energy, so counts and shares are approximate.", "Densities of states are of both spins, and are converged to about 5%, except beside narrow peaks and in dips. Those at the Fermi level are averaged over about 0.1 eV, so beside a steep edge they take in its tail.", "The empty d shell of Ca is projected on for the shares, and not for the counts.", "The d shell of Ca is wide enough to take in part of the neighbours' states, so its weight at the Fermi level can be too high."], "caution": "Some of these results are doubtful; see the notes after them.", "values": {"states_at_the_fermi_level_per_eV_per_atom": 0.33, "mean_states_per_eV_per_atom_in_ranges_from_the_fermi_level": {"−1.5 to 0 eV": 0.44, "−0.3 to 0 eV": 0.46, "0 to 0.3 eV": 0.4, "0 to 1.5 eV": 0.41}, "shares_at_the_fermi_level_percent": {"Ca 3d": 16, "the rest": 84}, "states_at_the_fermi_level_per_eV_per_atom_of_its_element": {"Ca 3d": 0.69}}, "structure": {"cell": {"a": 10.355, "c": 5.9}, "sites": [["Ca", "2a", 0, 0, 0], ["Mg", "8f", 0.25, 0.25, 0.25], ["Mg", "8i", 0.3531, 0, 0], ["Mg", "8j", 0.2853, 0.5, 0]], "relaxed_in": "r²SCAN", "starting_structure": "a calculated one, made by putting other elements into a structure from the Materials Project or the Crystallography Open Database and relaxing it with the learned potential PET-OMat"}, "ground_state": {"method": "r²SCAN", "program": "our DFT code", "energy_above_hull_meV_per_atom": 14, "magnetic_order": "none"}, "notes_on_the_results": {"notes": ["This analysis names no shell of its elements.", "Within 1.5 eV of the Fermi level the density of states, per eV and atom and averaged over about 0.1 eV, is highest (0.59) at the upper end of that range. Within 1.5 eV of the Fermi level it is lowest (0.33) at the Fermi level.", "The rest of the states lies in shells that aren't named, such as most elements' outer s, or in no orbital, as between the atoms. At the Fermi level it is so large that the named shells are a poor description. Most metals' empty p shells aren't projected on, so their neighbours' counts and shares take in part of that weight."]}, "run_times": {"this_property": ["Our DFT code, r²SCAN single point with density of states (13 atoms, 7×7×7 k-mesh, 13×13×13 k-mesh for the density of states): 26 s on 16 vCPUs (AMD EPYC)."]}}